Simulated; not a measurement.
{"material": "amorphous SiO₂/largely crystalline HfO₂ with an oxide layer of 75% Nb and 25% Th", "family": "dipole layers between amorphous silica and largely crystalline hafnia", "design": {"dopant": "Nb", "codopant": "Th", "share": 25}, "added_cations_1e14_per_cm2": {"Nb": 5.44, "Th": 1.81}, "method": "Learned potentials made this structure. NEP89 quenched the two films, and PET-MAD relaxed them, and then, with every mass set to 25 u, melted the middle of the stack at 5000 K, held it at 3200 K for 4.5 ps, cooled it to 1400 K in 9 ps and then to 100 K, and relaxed it. r²SCAN at 500 eV (PAW, Γ point, dipole correction) then relaxed it for up to 12 steps, towards 0.12 eV/Å. Atoms tagged 0 stayed where the potentials put them, and those tagged 2 moved as one body. The undoped stacks' and crystalline oxides' values were calculated beforehand in the DFT code, with the same PAW files. A threshold shift is the vacuum step of a blank, which is the same stack with a layer of HfO₂, less this stack's.", "check_against_measurements": "This method missed its check: for six elements, differences between mean shifts were 0.32 V off, where 0.25 was allowed and predicting no change gives 0.44. That supports a large change's direction, and not its size. The other quantities are unchecked. No measured shift was compared for Nb. No measured shift was compared for Th.", "limits": "There is no silicon channel, gate metal or fixed charge, and the layer was put at the interface by hand. The potentials have no explicit long-range electrostatics. PET-MAD's energies favour large dipoles more than r²SCAN's do, so it probably exaggerates differences between layers. The slab's free faces can set its gap. The melt's height is fixed by an assumed volume for each oxide, which the added thickness mostly repeats.", "note": "This is one small glass. Its step scatters from glass to glass by 0.6 to 1.2 V, depending on the layer, so only the mean of many is a prediction. A state's shares are as the DFT code divides it among the atoms, and another division would give other shares.", "zero_of_the_shifts": "The blank only adds HfO₂ to HfO₂, which should shift nothing, yet its vacuum step lies 0.26 ± 0.05 V from that of the stack with no layer, for an unknown cause. So the zero of these shifts is unsure by about that much, and those from the blank were mostly more negative than the measured ones. This layer's mean shift is negative from the blank and positive from the stack with no layer, so the calculation doesn't show which way it moves a threshold.", "threshold_shift_of_all_cells_V": {"mean": -0.131, "standard_error": 0.058, "cells": 126, "mean_from_the_stack_with_no_layer": 0.15}, "r2SCAN": {"vacuum_step_hafnia_less_silica_eV": -2.389, "slab_gap_eV": 3.797, "highest_filled_state_shares": {"O": 0.95, "Si": 0.01, "Hf": 0.01, "Nb": 0.02, "Th": 0.0}, "lowest_empty_state_shares": {"O": 0.31, "Si": 0.01, "Hf": 0.05, "Nb": 0.62, "Th": 0.02}, "threshold_shift_V": 0.531, "largest_force_left_eV_per_angstrom": 0.106, "dopants": {"Nb": {"effective_coordination_number": 4.25, "oxygen_bond_angstrom": 1.896, "share_of_its_oxygens_on_Si": 0.16, "share_of_its_oxygens_on_Hf": 0.44}, "Th": {"effective_coordination_number": 5.67, "oxygen_bond_angstrom": 2.315, "share_of_its_oxygens_on_Si": 0.15, "share_of_its_oxygens_on_Hf": 0.31}}, "Si_O_Si_bridges": 45, "oxygens_on_one_Si": 6, "O_O_bonds": 0}, "structure_from_the_learned_potentials": {"cell_angstrom": [10.5, 10.5, 30.0], "elements": "O O Si O Si O O O O O Si Si O O O O O O O Si O O Si O O O O O Si O O O O Si O Si O Si O O Si O O O Si O O O Si O Si Si Si Si Si O O O O O O O O O Si Si Si Si O Si O Si Hf O O O Hf Hf O O O O O O Hf Hf O O O O O O O O O O O O O O O Hf Hf O O Hf Hf O O Hf Hf O O O Hf O O Hf Hf Hf O Hf O O O O O Hf O O Hf Hf O Hf O O O O Hf Hf O O Hf Hf Nb O Nb O O O Nb O O O O Nb O O O O Th Th O Nb O Nb O O O O O", "tags": "000100110111100000111011001101010000010101100100101111111100111110000000112212212121222121111221222222112111122221221122112121122211211112121112111111111111111111111111111", "positions_angstrom": [[3.497, 2.172, 6.32], [4.709, 10.22, 8.647], [0.591, 2.062, 8.682], [7.377, 2.516, 9.17], [2.102, 1.363, 6.33], [1.678, 7.81, 5.222], [0.646, 2.198, 10.272], [4.922, 5.128, 12.964], [9.574, 1.588, 8.338], [8.569, 0.454, 10.553], [6.967, 3.946, 9.726], [9.477, 5.138, 11.313], [5.68, 3.793, 10.732], [1.025, 2.388, 5.665], [9.637, 4.157, 6.413], [4.038, 8.484, 5.874], [7.383, 0.137, 8.289], [5.687, 0.768, 6.48], [4.776, 8.39, 10.774], [5.146, 5.186, 11.392], [10.288, 6.058, 10.26], [10.448, 8.305, 8.955], [4.598, 1.032, 9.615], [8.349, 4.345, 10.482], [1.365, 6.654, 7.603], [8.922, 6.267, 8.034], [8.25, 7.719, 10.234], [2.343, 7.864, 9.881], [2.509, 8.99, 5.98], [10.357, 9.508, 11.894], [2.26, 10.498, 5.455], [3.207, 1.122, 10.438], [4.19, 7.248, 8.251], [8.236, 1.189, 9.157], [9.948, 6.637, 5.687], [6.011, 10.142, 7.621], [7.526, 5.428, 5.993], [3.89, 7.35, 9.867], [5.747, 3.474, 6.395], [5.435, 10.15, 12.803], [4.978, 2.168, 6.935], [8.684, 6.156, 12.323], [0.297, 2.287, 17.838], [4.911, 2.234, 8.578], [9.001, 5.64, 6.542], [6.406, 6.113, 10.932], [5.216, 6.1, 6.355], [1.629, 1.094, 7.879], [0.403, 2.586, 11.821], [0.963, 3.523, 8.042], [5.246, 8.624, 12.334], [9.446, 7.096, 9.321], [5.652, 1.184, 12.316], [2.933, 1.246, 12.057], [7.552, 7.048, 11.546], [3.924, 5.872, 10.552], [2.582, 5.355, 14.957], [1.819, 2.311, 12.51], [6.573, 4.87, 8.448], [2.074, 9.091, 7.533], [10.473, 4.122, 12.052], [5.794, 1.032, 10.712], [9.827, 1.594, 12.476], [4.257, 1.889, 12.707], [9.2, 0.172, 12.002], [6.244, 4.941, 6.841], [4.938, 7.596, 6.883], [1.471, 7.997, 8.528], [6.199, 8.6, 7.155], [1.042, 6.544, 6.004], [1.518, 5.007, 5.72], [0.704, 3.779, 6.44], [9.956, 8.881, 20.532], [8.198, 3.883, 17.101], [6.367, 6.474, 22.962], [9.867, 3.951, 22.773], [6.39, 3.816, 20.583], [8.117, 5.359, 23.255], [8.113, 9.238, 24.708], [4.715, 2.556, 20.824], [6.367, 3.95, 22.771], [8.061, 4.955, 21.175], [2.867, 6.473, 22.964], [10.018, 4.913, 19.011], [4.616, 5.36, 23.254], [1.115, 0.111, 23.24], [8.12, 6.799, 24.775], [7.861, 8.049, 17.171], [9.866, 1.23, 22.954], [6.0, 4.831, 18.877], [8.004, 10.393, 21.096], [10.388, 7.955, 18.728], [4.664, 5.104, 21.067], [4.614, 9.239, 24.712], [4.617, 6.798, 24.778], [1.115, 5.084, 21.061], [6.364, 9.202, 22.759], [4.615, 3.985, 24.724], [9.867, 6.476, 22.953], [4.615, 1.543, 24.769], [9.867, 9.205, 22.757], [6.368, 7.948, 24.345], [4.562, 6.249, 19.194], [4.622, 10.312, 21.155], [2.867, 9.2, 22.758], [10.197, 4.016, 17.16], [9.812, 3.891, 20.711], [8.265, 2.624, 20.21], [6.474, 9.647, 15.386], [1.116, 5.359, 23.253], [9.867, 7.947, 24.34], [1.117, 3.985, 24.725], [1.116, 1.542, 24.771], [2.89, 5.11, 19.161], [2.867, 7.948, 24.346], [2.866, 1.226, 22.953], [5.18, 7.706, 17.742], [4.583, 0.996, 19.466], [9.867, 2.692, 24.353], [6.366, 2.692, 24.351], [1.152, 7.701, 20.876], [1.238, 1.078, 19.185], [8.115, 3.985, 24.727], [9.835, 0.032, 19.175], [2.865, 3.949, 22.77], [4.73, 7.732, 20.582], [0.596, 9.764, 14.639], [4.615, 0.11, 23.239], [1.112, 6.798, 24.775], [6.366, 1.226, 22.957], [7.95, 0.854, 19.314], [2.862, 3.671, 20.602], [8.116, 1.543, 24.773], [2.835, 8.846, 20.74], [1.144, 10.287, 21.036], [6.209, 2.17, 18.721], [8.182, 7.874, 20.571], [1.115, 9.238, 24.711], [1.06, 6.336, 19.196], [8.116, 0.113, 23.24], [9.009, 0.891, 15.382], [1.499, 10.09, 17.342], [6.493, 8.779, 20.816], [2.866, 2.692, 24.349], [3.116, 9.069, 17.391], [1.166, 7.2, 13.515], [6.428, 3.434, 17.075], [1.038, 5.629, 17.173], [0.965, 2.568, 20.575], [4.22, 7.895, 13.314], [6.469, 9.164, 17.226], [2.776, 7.661, 18.823], [2.938, 10.215, 19.3], [3.019, 8.019, 15.92], [6.268, 9.99, 19.205], [0.844, 6.087, 15.191], [10.277, 4.588, 15.181], [6.43, 2.073, 15.855], [4.516, 10.325, 17.325], [5.403, 4.722, 16.254], [4.47, 6.282, 14.799], [9.86, 9.409, 16.751], [2.984, 2.219, 19.056], [1.189, 9.044, 13.155], [7.843, 0.113, 17.454], [7.418, 0.674, 14.637], [10.286, 7.502, 15.808], [8.213, 10.177, 13.158], [6.83, 1.853, 13.17], [2.575, 10.24, 12.559], [6.76, 8.012, 12.549]]}, "structure_after_r2SCAN": {"cell_angstrom": [10.5, 10.5, 30.0], "elements": "O O Si O Si O O O O O Si Si O O O O O O O Si O O Si O O O O O Si O O O O Si O Si O Si O O Si O O O Si O O O Si O Si Si Si Si Si O O O O O O O O O Si Si Si Si O Si O Si Hf O O O Hf Hf O O O O O O Hf Hf O O O O O O O O O O O O O O O Hf Hf O O Hf Hf O O Hf Hf O O O Hf O O Hf Hf Hf O Hf O O O O O Hf O O Hf Hf O Hf O O O O Hf Hf O O Hf Hf Nb O Nb O O O Nb O O O O Nb O O O O Th Th O Nb O Nb O O O O O", "tags": "000100110111100000111011001101010000010101100100101111111100111110000000112212212121222121111221222222112111122221221122112121122211211112121112111111111111111111111111111", "positions_angstrom": [[3.497, 2.172, 6.32], [4.709, 10.22, 8.647], [0.591, 2.062, 8.682], [7.369, 2.506, 9.18], [2.102, 1.363, 6.33], [1.678, 7.81, 5.222], [0.662, 2.201, 10.272], [5.027, 5.194, 12.931], [9.574, 1.588, 8.338], [8.636, 0.45, 10.545], [6.964, 3.941, 9.715], [9.454, 5.121, 11.321], [5.676, 3.799, 10.722], [1.025, 2.388, 5.665], [9.637, 4.157, 6.413], [4.038, 8.484, 5.874], [7.383, 0.137, 8.289], [5.687, 0.768, 6.48], [4.763, 8.409, 10.771], [5.161, 5.209, 11.343], [10.266, 6.054, 10.279], [10.448, 8.305, 8.955], [4.616, 1.033, 9.612], [8.338, 4.33, 10.482], [1.365, 6.654, 7.603], [8.922, 6.267, 8.034], [8.261, 7.744, 10.261], [2.338, 7.871, 9.888], [2.509, 8.99, 5.98], [10.496, 9.449, 11.851], [2.26, 10.498, 5.455], [3.243, 1.176, 10.451], [4.19, 7.248, 8.251], [8.236, 1.189, 9.157], [9.948, 6.637, 5.687], [6.011, 10.142, 7.621], [7.526, 5.428, 5.993], [3.883, 7.361, 9.858], [5.747, 3.474, 6.395], [5.517, 10.142, 12.812], [4.978, 2.168, 6.935], [8.634, 6.131, 12.324], [0.549, 2.226, 17.831], [4.911, 2.234, 8.578], [9.001, 5.64, 6.542], [6.403, 6.135, 10.838], [5.216, 6.1, 6.355], [1.629, 1.094, 7.879], [0.45, 2.584, 11.823], [0.963, 3.523, 8.042], [5.21, 8.634, 12.333], [9.442, 7.099, 9.326], [5.72, 1.176, 12.302], [2.998, 1.317, 12.068], [7.528, 7.041, 11.533], [3.91, 5.886, 10.552], [2.907, 5.408, 15.048], [1.902, 2.416, 12.485], [6.573, 4.87, 8.448], [2.074, 9.091, 7.533], [10.426, 4.09, 12.07], [5.823, 1.009, 10.701], [9.965, 1.504, 12.49], [4.348, 1.912, 12.72], [9.325, 0.107, 11.957], [6.244, 4.941, 6.841], [4.938, 7.596, 6.883], [1.471, 7.997, 8.528], [6.199, 8.6, 7.155], [1.042, 6.544, 6.004], [1.518, 5.007, 5.72], [0.704, 3.779, 6.44], [10.191, 8.797, 20.542], [8.438, 3.805, 17.1], [6.603, 6.354, 22.987], [10.103, 3.832, 22.798], [6.631, 3.737, 20.581], [8.352, 5.239, 23.28], [8.348, 9.118, 24.733], [4.958, 2.476, 20.853], [6.602, 3.83, 22.796], [8.293, 4.862, 21.202], [3.102, 6.354, 22.989], [10.248, 4.826, 19.028], [4.852, 5.24, 23.279], [1.351, -0.008, 23.265], [8.355, 6.679, 24.8], [8.072, 7.992, 17.06], [10.101, 1.111, 22.979], [6.221, 4.763, 18.893], [8.226, 10.321, 21.125], [10.608, 7.884, 18.754], [4.902, 5.017, 21.092], [4.85, 9.119, 24.737], [4.852, 6.679, 24.802], [1.35, 4.986, 21.093], [6.599, 9.082, 22.784], [4.85, 3.865, 24.748], [10.102, 6.357, 22.978], [4.85, 1.424, 24.794], [10.102, 9.085, 22.782], [6.603, 7.829, 24.37], [4.788, 6.181, 19.216], [4.868, 10.227, 21.179], [3.102, 9.08, 22.783], [10.448, 3.957, 17.154], [10.051, 3.806, 20.729], [8.517, 2.546, 20.225], [6.611, 9.612, 15.396], [1.351, 5.24, 23.278], [10.102, 7.827, 24.364], [1.353, 3.866, 24.75], [1.351, 1.423, 24.796], [3.129, 5.04, 19.196], [3.102, 7.828, 24.37], [3.101, 1.106, 22.978], [5.427, 7.665, 17.801], [4.825, 0.93, 19.495], [10.102, 2.573, 24.377], [6.601, 2.572, 24.376], [1.377, 7.608, 20.901], [1.471, 1.009, 19.182], [8.35, 3.865, 24.752], [10.076, -0.035, 19.196], [3.1, 3.83, 22.794], [4.957, 7.649, 20.613], [0.737, 9.65, 14.58], [4.85, -0.01, 23.264], [1.347, 6.678, 24.8], [6.601, 1.107, 22.981], [8.19, 0.779, 19.342], [3.094, 3.593, 20.619], [8.351, 1.423, 24.798], [3.049, 8.756, 20.754], [1.382, 10.188, 21.064], [6.459, 2.109, 18.748], [8.399, 7.816, 20.575], [1.35, 9.118, 24.736], [1.276, 6.247, 19.185], [8.351, -0.007, 23.264], [9.128, 0.778, 15.32], [1.731, 10.031, 17.347], [6.71, 8.711, 20.83], [3.102, 2.572, 24.374], [3.353, 9.024, 17.416], [1.284, 7.124, 13.507], [6.66, 3.386, 17.059], [1.297, 5.537, 17.214], [1.185, 2.477, 20.582], [4.135, 7.952, 13.305], [6.695, 9.124, 17.234], [3.001, 7.595, 18.837], [3.174, 10.147, 19.33], [3.334, 7.992, 15.943], [6.507, 9.931, 19.225], [1.135, 6.026, 15.174], [10.584, 4.507, 15.181], [6.638, 2.018, 15.853], [4.756, 10.275, 17.367], [5.704, 4.713, 16.228], [4.786, 6.345, 14.769], [10.08, 9.337, 16.739], [3.223, 2.15, 19.093], [1.355, 8.977, 13.086], [8.095, 0.029, 17.484], [7.547, 0.603, 14.562], [10.639, 7.433, 15.903], [8.311, 10.075, 13.085], [6.942, 1.812, 13.124], [2.645, 10.32, 12.583], [6.678, 7.911, 12.594]]}, "run_times": ["melt and quench of 2 cells with the learned potential PET-MAD, 64 runs (171 atoms): 2,318 to 5,538 s each on 4 vCPUs (AMD EPYC, Intel Xeon).", "r²SCAN relaxation, 128 runs (171 atoms): 137 to 704 s each on 16 vCPUs (AMD EPYC, Intel Xeon).", "HSE06 single point, 4 runs (171 atoms): 494 to 1,164 s each on 16 vCPUs (AMD EPYC, Intel Xeon)."]}